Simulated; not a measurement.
{"step": "CH2CH(CH2)O* + O* → CH2CH(CH)O* + OH*", "face": "Ir(100)", "about": "Part of a network of reactions for the thermal atomic layer deposition of Ir on itself. The slab was cut from the crystal at rev-vdW-DF2's lattice (a = 3.859 Å), and is 7.7 Å thick, with its lowest 60% of atoms held. In rev-vdW-DF2 its surface energy is 22% above that of the lowest face that was tried, (111). In rev-vdW-DF2's tests of this slab with Cl, CO and an adatom, a finer k-mesh than the energies' moved an energy of adsorption by up to 0.009 eV (0.5%), a wider cell (where the site was the same) by 0.02 eV (0.9%), and more held layers by 0.06 eV (3.3%), where the percentages are of those energies' mean size. This face is as it was cut. A real clean Ir(100) takes on a denser, nearly hexagonal top layer, which many adsorbates undo, and which wasn't calculated.", "method": "Plane-wave PAW DFT in our DFT code. rev-vdW-DF2 made the structures and vibrations, from starts that learned potentials proposed, and r²SCAN+rVV10, optB88-vdW and RPBE are single points on those structures. optB88-vdW is close kin to rev-vdW-DF2, so their agreement shows little, and RPBE has no dispersion, so it binds large fragments too weakly. A star marks what is adsorbed. Each fragment is alone in its cell on a clean face, where a film that grows is crowded and rough. Energies are electronic, with no zero-point energy unless they say so. The slab is Ir80, with its lowest 48 atoms held, in a cell of 1.19 nm² by 25 Å, with a dipole correction. Its k-mesh is 2×2 shifted for structures and 3×3 shifted for energies, which are extrapolated from a Gaussian smearing of 0.2 eV. Each energy had a search for lower electronic states. rev-vdW-DF2's also tested for a magnet, and the other methods have spin only where it found one. Wavenumbers are with the slab held still, so by the reduced mass the stretch of a bond to one of its atoms is too low, by up to about half where that atom is much the lighter. Reactants and products are each at their lowest found, and apart, from runs that aren't among those timed here. Atoms count as bonded within 1.22 times the sum of their covalent radii plus 0.1 Å, and hollows of different stacking aren't told apart.", "search": "The learned potential PET-MAD began 18 scans and 40 guesses with the bonds half made, and refined the lowest, which it also tried at 24 other places. Another learned potential climbed from 32 copies of the lowest tops. DFT tried 1 of the lowest paths, and a lower one may exist. Moves between sites and conformers are taken to be faster than the step. One calculator jumped between all these structures, which is the likely cause of any warning on its trajectory's energy.", "known_errors": ["Against 15 barriers of small molecules on Ru, Rh, Ir and NiAl, derived from measurements (three are those of functionals that match molecular beams, one of them RPBE), the mean absolute error was 0.41 eV (46% of the mean size) in rev-vdW-DF2, 0.50 (55%) in r²SCAN+rVV10, 0.35 (39%) in optB88-vdW and 0.16 (18%) in RPBE. On average rev-vdW-DF2 put the 7 from the gas 0.56 eV (77%) too low, the 5 splittings on the surface 0.29 eV (31%) too low and the 3 recombinations 0.28 eV (22%) too high. In rev-vdW-DF2, 29 differences between them of over 0.2 eV (0.87 on average) were 58% off, and 86% had the right sign. So rev-vdW-DF2 missed our pass mark (0.2 eV and 25%, with differences under 50% off and 85% right in sign). RPBE met it. Trends between faces are barely tested. No measured case had a halogen, a precursor or a large ligand, or was on Mo or a silicide.", "A random 162 steps were searched again on PET-MAD alone, about three times as hard and from another seed. In rev-vdW-DF2 its top was over 0.1 eV lower (about 14% of a typical barrier) in 24, and that much higher in 11. Only 10 of the lower ones were converged saddles that lead to the products, and those were at most 0.5 eV lower.", "As a test of the program alone, VASP made r²SCAN+rVV10 single points on the same structures for 1099 steps of smaller fragments without spin. Its barriers differed from our DFT code's by a mean 0.004 eV (0.6% of their mean size), and by at most 0.03."], "outcome": "The top is a saddle that was converged on DFT's forces, with a negative curvature along its mode. DFT relaxations from its two sides gave the structures before and after it. Those could stop at 0.05 eV/Å, so either may be a shelf and no true minimum.", "top_above_the_reactants_eV": {"rev-vdW-DF2": 0.97, "r²SCAN+rVV10": 1.03, "optB88-vdW": 1.03, "RPBE": 1.05, "range": "0.08 eV, 8% of their mean size (0.06 eV without RPBE)"}, "reaction_energy_eV": {"rev-vdW-DF2": -0.09, "r²SCAN+rVV10": -0.18, "optB88-vdW": -0.03, "RPBE": -0.06, "range": "0.15 eV, of values near zero (0.15 eV without RPBE)", "signs": "too near zero to tell"}, "rates": {"about": "By transition-state theory, at kT/h over the highest in free energy of the top and the two sides, with no tunnelling, diffusion or count of equivalent paths. Where two fragments meet, a constant is per site, and is to be multiplied by both coverages. The adsorbate's atoms vibrate harmonically on a rigid slab, with imaginary modes and those under 50 cm⁻¹ raised to that, which understates the entropy of what is loosely bound.", "°C": [200, 300, 400], "forward": {"rev-vdW-DF2_zero_point_change_to_the_top_eV": -0.17, "rev-vdW-DF2_prefactor_over_the_top_at_300_°C_per_s": "4.7e+12", "log10_rate_constant_per_s": {"rev-vdW-DF2": [4.1, 5.6, 6.7], "r²SCAN+rVV10": [3.4, 5.1, 6.2], "optB88-vdW": [3.4, 5.1, 6.2], "RPBE": [3.2, 4.9, 6.1], "range": [0.9, 0.7, 0.6], "range_without_RPBE": [0.7, 0.5, 0.5]}}, "backward": {"rev-vdW-DF2_zero_point_change_to_the_top_eV": -0.16, "rev-vdW-DF2_prefactor_over_the_top_at_300_°C_per_s": "5.5e+12", "log10_rate_constant_per_s": {"rev-vdW-DF2": [3.2, 4.9, 6.1], "r²SCAN+rVV10": [1.5, 3.5, 4.9], "optB88-vdW": [3.1, 4.8, 6.0], "RPBE": [2.6, 4.4, 5.6], "range": [1.7, 1.4, 1.2], "range_without_RPBE": [1.7, 1.4, 1.2]}}}, "in_rev-vdW-DF2": {"apart": {"CH2CH(CH2)O*": "C to 1 Ir (×2); O to 2 Ir", "O*": "O to 2 Ir", "CH2CH(CH)O*": "C to 2 Ir; C to 1 Ir; O to 2 Ir", "OH*": "O to 2 Ir"}, "along_the_path": {"before": {"eV_against_the_top_on_the_structures_mesh": -0.95, "parting_C1–H3_Å": 1.1, "forming_H3–O10_Å": 2.28, "bonded": "C to 1 Ir (×2); O to 2 Ir (×2)"}, "top": {"eV_against_the_top_on_the_structures_mesh": 0.0, "parting_C1–H3_Å": 1.44, "forming_H3–O10_Å": 1.23, "bonded": "C to 1 Ir (×2); O to 2 Ir (×2)"}, "after": {"eV_against_the_top_on_the_structures_mesh": -0.5, "parting_C1–H3_Å": 2.27, "forming_H3–O10_Å": 0.98, "bonded": "C to 1 Ir (×2); O to 2 Ir (×2)"}}, "at_the_top": {"bonds_to_the_slab_Å": {"C1–Ir(s)": [2.0], "C6–Ir(s)": [2.12], "O9–Ir(s)": [2.08, 2.12], "O10–Ir(s)": [2.02, 2.05]}, "own_bonds_Å": {"C1–C4": 1.5, "C4–C6": 1.53, "C4–O9": 1.47, "H3–O10": 1.23}, "bader_charge_e": -1.21, "bader_charges_e": {"C1": -0.31, "C4": 0.42, "C6": -0.13, "O9": -0.9, "O10": -0.84}, "work_function_eV": {"clean": 5.81, "with_it": 5.3}, "d_band_centre_of_the_bonded_atoms_when_clean_eV": -2.02, "largest_move_of_a_slab_atom_Å": 0.11, "wavenumbers_cm-1": "1563i 169 198 244 337 360 380 447 456 512 523 568 667 697 773 777 908 937 1045 1069 1123 1166 1207 1241 1278 1375 2869 2939 2943 2997", "structure_Å": "C1 0.00 0.00 1.94; H2 0.78 0.29 2.67; H3 -0.62 1.29 1.84; C4 -0.74 -1.24 2.35; H5 -1.06 -1.19 3.41; C6 0.13 -2.48 2.12; H7 1.11 -2.35 2.62; H8 -0.36 -3.38 2.53; O9 -2.00 -1.38 1.60; O10 -0.78 2.47 1.52; Ir(s) 0.57 -0.03 0.02; Ir(s) 0.55 -2.77 0.07; Ir(s) -2.20 -2.81 0.06; Ir(s) -2.24 -0.03 0.03; Ir(s) -2.23 2.70 0.10; Ir(s) 0.61 2.72 0.07"}}, "run_times": ["a search for a fragment's poses with the learned potential PET-MAD (89 atoms): 1,125 s on 16 vCPUs (Intel Xeon).", "a search for a step's saddles with the learned potential PET-MAD (90 atoms): 2,416 s on 16 vCPUs (AMD EPYC).", "rev-vdW-DF2 search for a saddle and its ends in our DFT code, with the learned potential PET-MAD choosing the steps (90 atoms): 627 s on 16 vCPUs (AMD EPYC).", "rev-vdW-DF2 relaxation of a slab in our DFT code (80 atoms): 58 s on 16 vCPUs (Intel Xeon).", "rev-vdW-DF2 single point on a slab in our DFT code, with a search for lower electronic states, 3 runs (80 to 90 atoms): 29 to 641 s each on 16 vCPUs (AMD EPYC).", "r²SCAN+rVV10 single point on a slab in our DFT code, with a search for lower electronic states, 2 runs (80 to 90 atoms): 193 to 216 s each on 16 vCPUs (AMD EPYC).", "optB88-vdW single point on a slab in our DFT code, with a search for lower electronic states, 2 runs (80 to 90 atoms): 49 to 170 s each on 16 vCPUs (AMD EPYC, Intel Xeon).", "RPBE single point on a slab in our DFT code, with a search for lower electronic states, 2 runs (80 to 90 atoms): 56 to 101 s each on 16 vCPUs (AMD EPYC, Intel Xeon).", "searches for saddles and their ends with a learned potential, and not DFT (90 atoms): 5 s on one shared H100.", "rev-vdW-DF2 force constants of an adsorbate by finite differences in our DFT code, 2 runs (90 atoms): 606 to 1,226 s each on 16 vCPUs (AMD EPYC, Intel Xeon)."]}